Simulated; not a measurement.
{"formula": "Na6Pb3P4S16", "space_group": "R3m", "property": "surface energy and band edges", "of": {"face": "(1 1 -2 0)", "terminations": ["half a plane of Na, with half a plane of Pb at 0.08 Å and S at 0.39 Å beneath it as cut", "half a plane of Pb, with half a plane of Na at 0.08 Å and Na at 0.69 Å beneath it as cut"]}, "method": {"name": "r²SCAN on a slab", "program": "dft"}, "notes": ["The cut isn't flat, but goes round some atoms.", "The cut breaks 8.6 Na–S (2.81 to 3.21 Å) and 5.7 Pb–S (2.83 to 3.24 Å) bonds per nm², for the two new faces together.", "The slab's two sides differ, so its energy and stress are their means, and any pair of numbers is in the order of the terminations.", "The slab is bare and stoichiometric. A learned potential (PET-OMat) chose its cut.", "The values leave out spin–orbit coupling.", "The remaining notes are on the crystal's structure and ground state.", "The gap in r²SCAN is typically 20 to 30% too narrow, by our tests.", "With spin–orbit coupling a gap in r²SCAN is usually too narrow, so it needn't be nearer the real one than the gap without."], "caution": "Some of these results are doubtful; see the notes after them.", "structure": {"cell": {"a": 19.495, "c": 6.202}, "sites": [["Na", "18c", 0.0207, 0.2365, 0], ["Pb", "9b", 0.2448, 0.7552, 0.1314], ["P", "3a", 0, 0, 0.7834], ["P", "9b", 0.1581, 0.8419, 0.4397], ["S", "3a", 0, 0, 0.4536], ["S", "9b", 0.0991, 0.9009, 0.3648], ["S", "9b", 0.169, 0.831, 0.7642], ["S", "9b", 0.2755, 0.7245, 0.5563], ["S", "18c", 0.0973, 0.3661, 0.3007]], "relaxed_in": "r²SCAN", "starting_structure": "a measured one from the Crystallography Open Database", "slab": {"atoms": 174, "thickness_A": 29.2, "surface_cell": {"a": 11.44, "b": 12.4, "gamma": 100.4}}}, "values": {"mean_surface_energy_J_per_m2": null, "ionisation_energy_eV": null, "electron_affinity_eV": null}, "ground_state": {"method": "r²SCAN", "program": "dft", "energy_above_hull_meV_per_atom": 0, "magnetic_order": "none"}, "notes_on_the_results": {"notes": ["As cut, the slab has an electric field inside, from a polar cut or from charge that passes between its sides, and it wasn't relaxed. Another termination of this face needn't have one. Such a field tilts a slab's levels, and makes its energy depend on its thickness. So its figures are unreliable, and none is given as a value."], "on_the_method": {"known_error": "None applies, since it gives no value."}}, "run_times": {"this_property": ["The learned potential PET-OMat, first guess at the structure, which DFT may not use (29 atoms): 10 s on 4 vCPUs (AMD EPYC).", "The learned potential PET-OMat, screening and relaxations of candidate slabs, 6 runs (at most 128 atoms): from 92 s (1 face) to 9.7 min (12 faces) on 16 vCPUs, summing to 25 min.", "r²SCAN single point, 25 runs: from 18 s (58 atoms, 12 k-points) to 13 min (174 atoms, 25 k-points, cell with vacuum) on 16 vCPUs (AMD EPYC), summing to 66 min.", "r²SCAN single point, 5 runs (29 atoms): from 27 s (20 k-points) to 59 s (40 k-points) on 4 vCPUs (AMD EPYC), summing to 3.1 min.", "r²SCAN relaxation in a fixed cell (87 atoms, 4 k-points, cell with vacuum, 14 steps): 3.1 min on 16 vCPUs (AMD EPYC).", "r²SCAN single point with band energies (29 atoms, 16 k-points, bands at 1 k-point): 18 s on 4 vCPUs (AMD EPYC).", "HSE06 single point with band energies (29 atoms, 16 k-points, bands at 1 k-point): 49 s on 32 vCPUs (AMD EPYC).", "Together these used 26 vCPU-hours.", "These runs were for 10 cuts of its faces together."]}}